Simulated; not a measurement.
{"formula": "Ni5Si2", "space_group": "C2/c", "property": "optical response and colour of a metal", "method": {"name": "r²SCAN", "program": "dft", "known_error": "In our tests on 21 metals, its reflectance near 633 nm missed the measured one by 4 percentage points in the median, but by 19 to 28 in copper, TiN and AuAl₂, and in an earlier test by 38 in VN."}, "notes": ["The spectrum is that of independent particles, without local fields or spin–orbit coupling. The free electrons' damping isn't calculated, but taken as 0.1 eV. The transitions between bands are smeared by 0.1 eV, and their lifetimes, which would smooth peaks and dips, are left out.", "A reflectance is a flat surface's at normal incidence, and the colour is that of its mirror reflection in daylight. They and ε are means over polarisations. The film is free-standing and has that mean ε, and the sunlight is AM1.5G. The sphere is far smaller than the wavelength, and a value for a range is a mean over photon energy.", "The lowest plasmon is taken as the first energy at which ε₁ rises through zero with an ε₂ under 2, or under 5 if that zero is sharp. The strongest peak of energy loss can lie far higher. Over 8 eV ε₁ often grazes zero, so the plasmon can be many eV wide, and another zero could have counted. Its energy hasn't been tested against measurement."], "values": {"unscreened_plasma_energy_of_free_electrons_eV": 3.78, "least_unscreened_plasma_energy_over_polarisations_eV": 3.27, "polarisation_of_plasmon_and_onset": "in the direction in which the crystal conducts best", "lowest_plasmon_eV": 19.47, "interband_onset_eV": null, "reflectance_percent": {"450 nm": 42, "550 nm": 53, "633 nm": 57, "650 nm": 58}, "permittivity_at_633_nm": {"ε1": -4.9, "ε2": 16}, "interband_ε2": {"0.5 eV": 77, "0.75 eV": 46, "1 eV": 36, "1.25 eV": 26, "1.5 eV": 22, "2 eV": 15, "3 eV": 9.4, "5 eV": 8.1}, "plasmonic_quality_−ε1/ε2_at_633_nm": 0.3, "colour_CIELAB": {"L*": 78, "a*": 0, "b*": 11, "C*": 11}, "sunlight_absorbed_by_an_opaque_piece_percent": 40, "daylight_through_a_10_nm_film_percent": 32, "width_of_hyperbolic_range_eV": 0.0, "absorption_of_a_small_sphere_in_water_um2_per_um3": {"400 to 700 nm": 22, "700 to 1350 nm": 5.6}, "mean_interband_ε2_from_800_to_2500_nm": 38}, "structure": {"cell": {"a": 11.583, "b": 4.108, "c": 6.47, "beta": 97.43}, "sites": [["Ni", "4e", 0, 0.2098, 0.25], ["Ni", "8f", 0.1081, 0.3129, 0.9379], ["Ni", "8f", 0.212, 0.1745, 0.3139], ["Si", "8f", 0.0989, 0.196, 0.592]], "relaxed_in": "r²SCAN", "starting_structure": "a calculated one from the Alexandria database"}, "ground_state": {"method": "r²SCAN", "program": "dft", "energy_above_hull_meV_per_atom": 84, "magnetic_order": "none"}, "notes_on_the_results": {"notes": ["The free electrons' plasma energy is 3.78 eV (4.2 along b, 3.9 nearly perpendicular to the ab plane and 3.3 at 9° from a). The plasmon is given for light polarised in the direction in which the crystal conducts best. That polarisation's ε₁ first rises through zero at 2.75 eV, but with an ε₂ of 8.6 that is too damped to count as a plasmon. The lowest zero that is sharp, or has little loss, is the plasmon at 19.47 eV.", "Up to 8 eV, the mean ε₂ of the transitions between bands has a local peak of 9.0 at 5.6 eV. For light polarised in the direction in which the crystal conducts best, the ε₂ of the transitions between bands is already over 1 at 0.3 eV, the lowest energy that is looked at, so no onset is given. A clear window, in which it stays under 1 just above the plasmon, is looked for only where the plasmon lies under 5 eV.", "At 633 nm, depending on the polarisation, the reflectance runs from 55 to 60%, a contrast of 5 points.", "The absorption of a small sphere of it in water has no strong, clear peak between 0.5 and 5 eV. The sphere's plasmon needs ε₁ near −3.5 and a small ε₂.", "From 2.75 eV to 3.56 eV, ε₁ is negative for one polarisation and positive for another, and that is the widest of several such stretches. But to count as hyperbolic it has to be larger in size than ε₂ in both, and no such range is 0.05 eV wide. Within that stretch it comes nearest at 3.12 eV, where ε is −0.92 + 10i at 25° from c and 1.4 + 8.4i along b.", "The remaining notes are on the crystal's structure and ground state.", "Another structure of this formula, one built by analogy with a form of Ni₅Ge₂, in space group P6_3cm, lies 79 meV per atom below the crystal."]}, "run_times": {"this_property": ["r²SCAN single point with independent-particle optics (14 atoms, 480 k-points, 240-point k-mesh for the optics, 201 bands, k·p interpolation between the k-points): 60 s on 16 vCPUs (AMD EPYC)."]}}